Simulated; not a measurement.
{"formula": "Ga3Al2P3S3", "space_group": "Pmm2", "property": "point defect", "of": {"defect": "Mg on Al's site"}, "method": {"name": "r²SCAN supercell at one k-point, searched from several starting structures in PBEsol, corrected for its size, and set against HSE06's band edges", "program": "VASP 6.6.1, with our DFT code for the band edges and the permittivity, and pydefect 0.10.1 for the correction", "known_error": "Twenty-four acceptors' levels were 0.26 eV from measured ones on average, and mostly too deep, and localised holes were up to 0.8 eV too deep; formation energies were 0.5 eV off for Schottky and Frenkel pairs, nearly all in halides, and a like calculation of neutral oxygen vacancies was 0.8 eV off."}, "notes": ["Charges from +1 to −1 were calculated, in a supercell of 66 atoms whose images lie 10.8 Å apart. There, at one mean-value k-point, away from Γ, VASP relaxed ten defect structures with PBEsol, and then, with r²SCAN, the best at each charge that the defect held. A relaxation stops, often at its first step in the second functional, once it is predicted to gain under 4 meV more in the first or 8 meV in the second, and that gain is counted. One that runs out of steps may have up to 50 meV left. The size correction (after Kumagai and Oba) uses a static permittivity of 8.6 to 10.1 by axis.", "The remaining notes are on the crystal's structure and ground state.", "The gap in r²SCAN is typically 20 to 30% too narrow, by our tests."], "caution": "Some of these results are doubtful; see the notes after them.", "structure": {"cell": {"a": 3.784, "b": 11.364, "c": 5.423}, "sites": [["Ga", "1a", 0, 0, 0], ["Ga", "2h", 0.5, 0.1678, 0.492], ["Al", "2g", 0, 0.344, 0.9824], ["P", "1c", 0.5, 0, 0.7445], ["P", "2g", 0, 0.1737, 0.2393], ["S", "1b", 0, 0.5, 0.2175], ["S", "2h", 0.5, 0.3362, 0.7348]], "relaxed_in": "r²SCAN", "starting_structure": "a calculated one, made by putting other elements into a structure from the Materials Project or the Crystallography Open Database and relaxing it with the learned potential PET-OMat"}, "values": {"host_band_gap_eV": 2.67, "stable_charges": [0, -1], "further_charges_may_be_stable": true, "transition_levels": [{"charges": "0/-1", "above_valence_band_eV": 0.9, "below_conduction_band_eV": 1.78, "kind": "hole localised at the defect"}], "formation_energy_with_fermi_level_at_valence_band_top_eV": {"0": 1.34, "-1": 2.23}, "formation_energy_with_fermi_level_in_mid_gap_eV": 0.9, "growth_for_these_energies": {"favours_the_defect": "most", "chemical_potentials_from_elements_at_0_K_eV": {"Mg": -2.91, "Al": -2.09}, "in_equilibrium_with": ["the phases into which the crystal would decompose, in its place", "elemental P", "solid Al₂S₃ from the Materials Project", "solid GaP from the Materials Project", "solid GaAlS₃ (structure by analogy)", "solid MgAl₂S₄ from the Materials Project"]}, "unpaired_electrons": {"0": 1, "-1": 0}, "capture_of_a_carrier": {"charge_before": 0, "captures": "electron", "zero_phonon_line_eV": 1.78, "relaxation_energy_eV": 0.56, "mean_phonon_energy_meV": 39, "huang_rhys_factor": 14.3, "classical_barrier_to_nonradiative_capture_eV": 0.65, "emission_peak_if_radiative_eV": 1.21, "emission_width_at_300_K_eV": 0.44}}, "ground_state": {"method": "r²SCAN", "program": "our DFT code", "energy_above_hull_meV_per_atom": 37, "magnetic_order": "none"}, "notes_on_the_results": {"notes": ["Aligned by the mean electrostatic potential, HSE06's valence-band top lies 0.35 eV below r²SCAN's, and its conduction-band bottom 0.11 eV above r²SCAN's, whose gap is 2.21 eV with the supercell's settings. Unless it is said below, a deep level stays put while those edges move, so its depth changes by that edge's shift.", "At the level (0/−1) the hole is localised on a pair of S that were 3.81 Å apart. Its energy is taken from the orbital that it empties, in the distorted cell with that orbital filled, since r²SCAN would spread it out, and moves with the valence-band top from r²SCAN to HSE06. It isn't known whether the defect can turn positive, since no starting structure put a second hole into the first one's distortion.", "At a charge of −1, it has 3 S at 2.33 to 2.47 Å and 1 P at 2.53 Å, where Al had 3 S at 2.18 to 2.32 Å and 1 P at 2.39 Å. At a charge of 0 the defect has the localised hole. It is shared by two S, which close from 3.81 to 3.16 Å and hold 59% and 29% of its orbital.", "These energies put the crystal 37 meV per atom above its competing phases of other formulas, so it is taken as level with them, which narrows the chemical potentials' range or fixes them.", "At a charge of 0 the defect can capture an electron from the conduction-band bottom, which frees 1.78 eV. The atoms then move, by 3.1 amu^½ Å in mass-weighted distance, and give 0.56 eV to phonons, so the emission peaks at 1.21 eV. Of that relaxation, 0.08 eV is the correction for the cell's size, mostly for the ions' polarisation beyond it. The motion and its forces are only those within the cell. By the forces that set off that motion, the phonons' mean energy is 39 meV, and so the Huang–Rhys factor is 14. That makes the band 0.35 eV wide at half its height in the cold, and 0.44 eV at 300 K. The two states' parabolas cross 0.65 eV up, which is the classical barrier to capture without light. Any error in HSE06's gap passes into these energies. Stiff modes rule the phonons' mean energy, so the Huang–Rhys factor is a lower bound. In our tests in GaN, this method's emission peaks were 0.15 to 0.9 eV too low.", "With the Fermi level at the valence-band top, the formation energy is 2.45 eV at a charge of +1. By these runs that charge is never stable, and in a larger cell the defect may not keep it.", "With the Fermi level less than 0.44 eV below the conduction-band bottom its energy is below zero, so it would form until it had pushed the Fermi level back.", "Only the nearest neighbours are listed, so longer bonds may be left out. HSE06 often makes so wide a gap too narrow, by a few tenths of an eV or, in the widest, by over 2 eV, so levels may lie further from one edge or both than is given, and one just inside the true gap may be missed. The edges' error also passes into the formation energies of charged states, and of those with a shallow or localised carrier."]}, "run_times": {"this_property": ["Our DFT code, r²SCAN single point (11 atoms, 40 k-points): 10 s on 4 vCPUs (Intel Xeon).", "Our DFT code, HSE06 single point with band energies (11 atoms, 36 k-points, bands at 4 k-points): 73 s on 16 vCPUs (Intel Xeon).", "Our DFT code, r²SCAN single point with band energies (11 atoms, 96 k-points, bands at 4 k-points): 18 s on 4 vCPUs (Intel Xeon).", "Our DFT code, r²SCAN DFPT Γ-point phonons, permittivity and Born charges with their ground state (11 atoms, 64 k-points, further k-points of its own for the field's response): 59 s on 16 vCPUs (Intel Xeon).", "pydefect, finite-size charge corrections, 18 runs: 2 to 5 s each on 4 vCPUs (AMD EPYC), summing to 55 s.", "Its runs, timed or not, include those on the perfect crystal, and any on an element, but not those behind its hull of competing phases."]}}